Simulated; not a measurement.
{"formula": "SbAsS3", "space_group": "Pnma", "property": "surface energy and band edges", "of": {"face": "(1 0 1)", "termination": "S, with S at 1.49 Å beneath it as cut"}, "method": {"name": "r²SCAN+rVV10 on a slab, with HSE06 for the band edges that are marked so", "program": "dft", "known_error": "In our tests on ten faces, ionisation energies were on average 0.4 eV off in HSE06 and 0.8 in r²SCAN, and up to 1.1 and 1.7 too low (MgO), and seven faces' affinities 0.3 and 0.4 eV off on average, and up to 0.9 and 1.2; the surface energy is untested."}, "notes": ["Layers, chains or molecules can stay where the learned potential left them, with forces under the limit, so the outer atoms' moves are unsure.", "The cut isn't flat, but goes round some atoms.", "The cut breaks only long contacts, 6.8 Sb–S (3.20 Å) per nm², for the two new faces together.", "The slab is bare and stoichiometric. A learned potential (PET-OMat) chose its cut and starting positions, from which r²SCAN+rVV10 relaxed it, with its middle held. A reconstruction may have been missed.", "The values leave out spin–orbit coupling.", "The remaining notes are on the crystal's structure and ground state.", "The gap in r²SCAN+rVV10 is typically 20 to 30% too narrow, by our tests."], "structure": {"cell": {"a": 11.289, "b": 3.71, "c": 11.301}, "sites": [["Sb", "4c", 0.175, 0.25, 0.025], ["As", "4c", 0.0451, 0.25, 0.6256], ["S", "4c", 0.1185, 0.25, 0.4399], ["S", "4c", 0.3207, 0.25, 0.196], ["S", "4c", 0.4353, 0.25, 0.6268]], "relaxed_in": "r²SCAN+rVV10", "starting_structure": "a calculated one from the Alexandria database", "slab": {"atoms": 60, "thickness_A": 24.0, "surface_cell": {"a": 3.71, "b": 15.97, "gamma": 90.0}}}, "values": {"surface_energy_J_per_m2": 0.26, "ionisation_energy_eV": 5.98, "electron_affinity_eV": 4.48, "ionisation_energy_hse06_eV": 6.21, "electron_affinity_hse06_eV": 4.31, "gap_at_face_eV": 1.49, "tensile_surface_stress_averaged_over_directions_N_per_m": 0.2, "outer_atoms_move_out_from_slab_middle_A": {"S": -0.29}}, "ground_state": {"method": "r²SCAN+rVV10", "program": "dft", "energy_above_hull_meV_per_atom": 36, "magnetic_order": "none"}, "run_times": {"this_property": ["The learned potential PET-OMat, first guess at the structure, which DFT may not use (20 atoms): 8 s on 4 vCPUs (Intel Xeon).", "The learned potential PET-OMat, screening and relaxations of candidate slabs, 4 runs: from 1.9 min (at most 128 atoms, 1 face) to 7.2 min (at most 128 atoms, 12 faces) on 16 vCPUs, summing to 15 min.", "r²SCAN+rVV10 relaxation in a fixed cell, 2 runs (10 k-points, cell with vacuum): 94 s (40 atoms, 9 steps) and 98 s (20 atoms, 8 steps) on 4 vCPUs.", "r²SCAN+rVV10 single point, 5 runs: from 12 s (20 atoms, 30 k-points) to 92 s (40 atoms, 12 k-points, cell with vacuum) on 4 vCPUs (Intel Xeon), summing to 3.2 min.", "r²SCAN+rVV10 relaxation in a fixed cell, 6 runs (cell with vacuum): from 25 s (40 atoms, 10 k-points, 7 steps) to 1.9 min (80 atoms, 5 k-points, 7 steps) on 16 vCPUs (AMD EPYC), summing to 5.9 min.", "r²SCAN+rVV10 single point, 10 runs (cell with vacuum): from 11 s (40 atoms, 4 k-points) to 51 s (80 atoms, 6 k-points) on 16 vCPUs (AMD EPYC), summing to 5.0 min.", "r²SCAN+rVV10 single point (20 atoms, 8 k-points, cell with vacuum): 19 s on 4 vCPUs (AMD EPYC).", "r²SCAN+rVV10 single point with band energies, 4 runs (cell with vacuum): from 34 s (40 atoms, 12 k-points, bands at 21 k-points) to 2.2 min (80 atoms, 6 k-points, bands at 15 k-points) on 16 vCPUs (AMD EPYC), summing to 5.0 min.", "r²SCAN+rVV10 single point with band energies, 2 runs (20 atoms, bands at 1 k-point): 19 s (24 k-points) and 20 s (32 k-points) on 4 vCPUs (AMD EPYC).", "HSE06 single point with band energies (20 atoms, 32 k-points, bands at 4 k-points): 33 s on 32 vCPUs (AMD EPYC).", "HSE06 single point, 4 runs (cell with vacuum): from 46 s (20 atoms, 8 k-points) to 3.5 min (60 atoms, 4 k-points) on 16 vCPUs (AMD EPYC), summing to 8.3 min.", "Together these used 11 vCPU-hours.", "These runs were for 4 cuts of its faces together."]}}